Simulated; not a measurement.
{"formula": "SrCl2·2H2O", "space_group": "C2/c", "property": "one free layer's structure and bands, and the energy to peel it off the crystal", "method": {"name": "r²SCAN+rVV10, with HSE06 for the gap that is marked so", "program": "dft", "known_error": "In our tests its exfoliation energies lay within the wide scatter of measurements for three crystals and 35% under the one measurement for a fourth, the gaps of 11 monolayers were on average a fifth narrower than tunnelling spectra give on a substrate (which itself narrows them), and the ionisation energies of three dichalcogenides were within 0.15 eV of the usual values on a substrate, so that with the narrow gaps their affinities came out 0.4 to 0.6 eV too large, while wide-gap BN's ionisation energy was 1.5 eV too small. Those tests were all without HSE06."}, "notes": ["Energies are for each Å² that the layer has in the crystal.", "The layers touch through hydrogen atoms and may be held by hydrogen bonds, which hold none of the crystals in our tests.", "The layer's values leave out spin–orbit coupling.", "The shortest contact between the crystal's layers is H–Cl.", "The layer was relaxed with about 14 Å of vacuum between its images, keeping its symmetry, and wasn't tested for distortions or unstable vibrations. Its cell is converged to about 0.3% by its stress, with any steps made between relaxations in fixed cells.", "The space group and the ground state are the bulk crystal's, as are the sizes of the errors in the later notes, though their warnings about the method hold for the layer too.", "The remaining notes are on the crystal's structure and ground state.", "The gap in r²SCAN+rVV10 is typically 20 to 30% too narrow, by our tests."], "caution": "Some of these results are doubtful; see the notes after them.", "structure": {"free_layer": {"layer_group_in_its_standard_setting": "p2/b11", "cell": {"a": 6.063, "b": 6.648, "gamma": 90.0}, "columns": ["element", "x", "y", "height_Å"], "atoms": [["Sr", 0.2527, 0.25, 0.0], ["Sr", 0.7473, 0.75, 0.0], ["O", 0.0791, 0.9286, -1.311], ["O", 0.9209, 0.4286, -1.311], ["O", 0.0791, 0.5714, 1.311], ["O", 0.9209, 0.0714, 1.311], ["H", 0.005, 0.9688, -2.124], ["H", 0.995, 0.4688, -2.124], ["H", 0.1986, 0.8346, -1.565], ["H", 0.8014, 0.3345, -1.565], ["H", 0.1986, 0.6655, 1.565], ["H", 0.8014, 0.1655, 1.565], ["H", 0.005, 0.5312, 2.124], ["H", 0.995, 0.0312, 2.124], ["Cl", 0.3969, 0.5846, -1.715], ["Cl", 0.6031, 0.0846, -1.715], ["Cl", 0.3969, 0.9154, 1.715], ["Cl", 0.6031, 0.4154, 1.715]], "relaxed_in": "r²SCAN+rVV10"}, "bulk_crystal": {"cell": {"a": 11.596, "b": 6.359, "c": 6.633, "beta": 106.23}, "sites": [["Sr", "4e", 0, 0.2391, 0.25], ["O", "8f", 0.1094, 0.0837, 0.9734], ["H", "8f", 0.1222, 0.1966, 0.8799], ["H", "8f", 0.1904, 0.0466, 0.057], ["Cl", "8f", 0.1477, 0.4068, 0.6564]], "relaxed_in": "r²SCAN+rVV10", "starting_structure": "a measured one, of the deuterated compound, from the Crystallography Open Database"}}, "values": {"exfoliation_energy_meV_per_Å2": 35.9, "exfoliation_energy_meV_per_atom": 84, "layer_band_gap_eV": 5.41, "layer_gap_is_direct": true, "layer_valence_top_at": "Γ", "layer_conduction_bottom_at": "Γ", "layer_band_gap_hse06_eV": 6.01, "layer_ionisation_energy_eV": 6.89, "layer_electron_affinity_eV": 1.48, "layer_magnetic_order": "none", "layer_thickness_between_outermost_nuclei_Å": 4.25, "layer_strain_when_freed_percent": {"least": -4.7, "greatest": 0.2}, "layer_spacing_in_the_crystal_Å": 5.57, "shortest_contact_between_layers_Å": 2.29}, "ground_state": {"method": "r²SCAN+rVV10", "program": "dft", "energy_above_hull_meV_per_atom": 0, "magnetic_order": "none"}, "notes_on_the_results": {"notes": ["Where the edges lie is less sure than the gap, since other valleys may come close.", "In HSE06, by the DFT code, at the same positions and without spin–orbit coupling, the layer's gap is 6.01 eV, direct or nearly so. The crystal's gap in HSE06 is 6.69 eV.", "The lowest empty level lies so near the vacuum's that it may be a diffuse state, which spreads out from the layer's faces. Its depth, and so the gap and the affinity, can depend much on the functional."]}, "run_times": {"this_property": ["r²SCAN+rVV10 single point, 7 runs (18 atoms): from 10 s (80 k-points) to 19 s (16 k-points, cell with vacuum) on 4 vCPUs (AMD EPYC), summing to 1.7 min.", "r²SCAN+rVV10 single point, 6 runs (18 atoms, 80 k-points): 7 to 8 s each on 16 vCPUs (AMD EPYC), summing to 44 s.", "r²SCAN+rVV10 relaxation in a fixed cell, 9 runs (18 atoms): from 9 s (16 k-points, cell with vacuum, 4 steps) to 17 s (80 k-points, 8 steps) on 16 vCPUs (AMD EPYC), summing to 1.8 min.", "r²SCAN+rVV10 single point with band energies, 2 runs (18 atoms, 16 k-points, cell with vacuum): 9 s (bands at 13 k-points) and 15 s (bands at 40 k-points) on 16 vCPUs (AMD EPYC).", "HSE06 single point with band energies (18 atoms, 9 k-points, bands at 4 k-points, cell with vacuum): 23 s on 16 vCPUs (AMD EPYC).", "HSE06 single point (18 atoms, 3×3×3 k-mesh): 9 s on 16 vCPUs (AMD EPYC).", "Together these used 63 vCPU-minutes."]}}